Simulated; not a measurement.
{"formula": "Zn8Se7S", "space_group": "F-43m", "property": "point defect", "of": {"defect": "interstitial Se"}, "method": {"name": "r²SCAN supercell at one k-point, searched from several starting structures in PBEsol, corrected for its size, and set against HSE06's band edges, with the energies of the states that are stable or nearly so from a larger supercell of 128 atoms", "program": "VASP 6.6.1, with our DFT code for the band edges and the permittivity, and pydefect 0.10.1 for the correction", "known_error": "This sort of defect wasn't checked systematically, but donors' levels deeper than 0.1 eV were 0.4 eV from measured ones on average, and anion vacancies' 0.6 eV; formation energies were 0.5 eV off for Schottky and Frenkel pairs, nearly all in halides, and a like calculation of neutral oxygen vacancies was 0.8 eV off; those tests had no larger supercell."}, "notes": ["The remaining notes are on the crystal's structure and ground state.", "The gap in r²SCAN is typically 20 to 30% too narrow, by our tests."], "caution": "Some of these results are doubtful; see the notes after them.", "values": {"host_band_gap_eV": 2.47, "stable_charges": [2, 1, 0], "transition_levels": [{"charges": "+2/+1", "above_valence_band_eV": 0.12, "below_conduction_band_eV": 2.35}, {"charges": "+1/0", "above_valence_band_eV": 0.41, "below_conduction_band_eV": 2.06}], "formation_energy_with_fermi_level_at_valence_band_top_eV": {"+2": 1.72, "+1": 1.84, "0": 2.25, "-1": 5.41, "-2": 7.99}, "formation_energy_with_fermi_level_in_mid_gap_eV": 2.25, "growth_for_these_energies": {"favours_the_defect": "most", "chemical_potentials_from_elements_at_0_K_eV": {"Se": 0.0}, "in_equilibrium_with": ["elemental Se"]}, "opposite_growth": {"chemical_potentials_from_elements_at_0_K_eV": {"Se": -1.7}, "in_equilibrium_with": ["elemental Zn", "solid ZnS from the Materials Project"], "adds_to_formation_energy_eV": 1.7}, "unpaired_electrons": {"+2": 0, "+1": 1, "0": 0}, "capture_of_a_carrier": {"charge_before": 1, "captures": "electron", "zero_phonon_line_eV": 2.05, "relaxation_energy_eV": 0.33, "mean_phonon_energy_meV": 29, "huang_rhys_factor": 11.5, "classical_barrier_to_nonradiative_capture_eV": 2.26, "emission_peak_if_radiative_eV": 1.73, "emission_width_at_300_K_eV": 0.32}}, "structure": {"cell": {"a": 11.264}, "sites": [["Zn", "16e", 0.1252, 0.1252, 0.1252], ["Zn", "16e", 0.6216, 0.6216, 0.6216], ["Se", "4a", 0, 0, 0], ["Se", "24g", 0.5006, 0.25, 0.25], ["S", "4b", 0.5, 0.5, 0.5]], "relaxed_in": "r²SCAN", "starting_structure": "an ordered model of a disordered alloy, made by putting other elements into a structure from the Materials Project or the Crystallography Open Database and relaxing it with the learned potential PET-OMat"}, "ground_state": {"method": "r²SCAN", "program": "our DFT code", "energy_above_hull_meV_per_atom": 5, "magnetic_order": "none"}, "notes_on_the_results": {"notes": ["Charges from +2 to −2 were calculated, in a supercell of 64 atoms whose images lie 11.3 Å apart. There, at one mean-value k-point, away from Γ, VASP relaxed 45 defect structures with PBEsol, and then, with r²SCAN, the best at each charge that the defect held. A relaxation stops, often at its first step in the second functional, once it is predicted to gain under 4 meV more in the first or 8 meV in the second, and that gain is counted. One that runs out of steps may have up to 50 meV left. The size correction (after Kumagai and Oba) uses a static permittivity of 9.4.", "Aligned by the mean electrostatic potential, HSE06's valence-band top lies 0.34 eV below r²SCAN's, and its conduction-band bottom 0.22 eV above r²SCAN's, whose gap is 1.91 eV with the supercell's settings. Unless it is said below, a deep level stays put while those edges move, so its depth changes by that edge's shift.", "With r²SCAN, VASP also relaxed the states that are stable or nearly so in a larger supercell, of 128 atoms whose images lie 15.9 Å apart, and corrected them likewise. That changed their energies by −0.14 eV at +2, +0.02 eV at +1 and +0.10 eV at 0. The results include those changes, while the structures, the relaxation that follows a capture and any other state's energy are the first cell's. Counting from the valence-band top, the first cell alone gave (+1/0) at 0.33 eV.", "At a charge of 0, it has 1 S at 2.20 Å and 2 Zn at 2.38 to 2.46 Å, and one S atom has moved 1.2 Å away from it. At a charge of +1, with one unpaired electron and 66% of the atoms' spin on one Se and one S, it has 1 S at 2.15 Å and 1 Zn at 2.43 Å, and one S atom has moved 1.0 Å away from it. At a charge of +2, it has 1 Zn at 2.38 Å and 2 Se at 2.41 Å, and one Zn atom has moved 1.3 Å away from it.", "At a charge of −2 it or the atoms near it can rearrange, but the best such structure that was found misses being stable by 0.79 eV where it comes nearest: it has 4 Zn at 2.32 to 2.43 Å.", "These energies put the crystal 5 meV per atom above its competing phases of other formulas, which is within the functional's error, so it is taken as level with them, which narrows the chemical potentials' range or fixes them.", "At a charge of +1 the defect can capture an electron from the conduction-band bottom, which frees 2.05 eV. The atoms then move, by 3.2 amu^½ Å in mass-weighted distance, and give 0.33 eV to phonons, so the emission peaks at 1.73 eV. Of that relaxation, 0.09 eV is the correction for the cell's size, mostly for the ions' polarisation beyond it. The motion and its forces are only those within the cell. By the forces that set off that motion, the phonons' mean energy is 29 meV, and so the Huang–Rhys factor is 11. That makes the band 0.23 eV wide at half its height in the cold, and 0.32 eV at 300 K. The two states' parabolas cross 2.3 eV up, which is the classical barrier to capture without light. Any error in HSE06's gap passes into these energies. Stiff modes rule the phonons' mean energy, so the Huang–Rhys factor is a lower bound. In our tests in GaN, this method's emission peaks were 0.15 to 0.9 eV too low.", "That near the valence-band top, and at so high a charge, (+2/+1) may not lie in the gap at all, given the error of the correction for the cell's size.", "The level (+2/+1) lies inside r²SCAN's own valence band, and would leave the gap if it moved with that edge to HSE06's. Each charge's spin was chosen in PBEsol, at a k-point that splits degenerate levels, so a higher one may be the true one. Only its likeliest places were calculated, so a lower one may have been missed. Only the nearest neighbours are listed, so longer bonds may be left out. HSE06 often makes so wide a gap too narrow, by a few tenths of an eV or, in the widest, by over 2 eV, so levels may lie further from one edge or both than is given, and one just inside the true gap may be missed. The edges' error also passes into the formation energies of charged states, and of those with a shallow or localised carrier."]}, "run_times": {"this_property": ["Our DFT code, r²SCAN single point (16 atoms, 3×3×3 k-mesh): 11 s on 4 vCPUs (AMD EPYC).", "Our DFT code, HSE06 single point with band energies (16 atoms, 3×3×3 k-mesh, bands at 1 k-point): 40 s on 16 vCPUs (AMD EPYC).", "Our DFT code, r²SCAN single point with band energies (16 atoms, 4×4×4 k-mesh, bands at 4 k-points): 17 s on 4 vCPUs (AMD EPYC).", "Our DFT code, r²SCAN DFPT Γ-point phonons, permittivity and Born charges with their ground state (16 atoms, 4×4×4 k-mesh, further k-points of its own for the field's response): 63 s on 16 vCPUs (AMD EPYC).", "pydefect, finite-size charge corrections, 37 runs: 2 to 3 s each on 4 vCPUs, summing to 80 s.", "Its runs, timed or not, include those on the perfect crystal, and any on an element, but not those behind its hull of competing phases."]}}